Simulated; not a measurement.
{"formula": "RbLiU2S5", "space_group": "I4/mcm", "property": "refractive index and optical absorption", "method": {"name": "r²SCAN by independent particles, moved to HSE06's gap, without excitons, local fields, phonons or spin–orbit coupling", "program": "dft", "known_error": "We have no test on magnets, and in our tests on 54 other crystals with direct gaps over 1.2 eV, it missed the refractive index measured below the gap by 3% on average."}, "notes": ["Spin–orbit coupling, which is left out, splits a partly filled f shell, and may change the gap and this spectrum markedly.", "The onsets share the error of HSE06's gap. We have no test on such magnets, and in our tests on four magnetic dioxides of actinides HSE06 missed the measured gap by 0.3 eV on average.", "The remaining notes are on the crystal's structure and ground state.", "A partly filled 5f shell has several states in r²SCAN, and a calculation can end in one that is up to 0.1 eV per atom above the lowest, with another gap and another ranking of the magnetic orders.", "The ground state's moments on uranium are the spins alone, without the orbital moments that spin–orbit coupling brings. The real moments on uranium, and their order, may be quite different, or they may vanish.", "r²SCAN puts the filled 5f levels of uranium too high and the empty ones too low, so the real gap may be much wider than r²SCAN's.", "With spin–orbit coupling a gap in r²SCAN is usually too narrow, so it needn't be nearer the real one than the gap without.", "r²SCAN can choose the wrong magnetic order, or give one to a crystal that really has none."], "caution": "Some of these results are doubtful; see the notes after them.", "values": {"refractive_index_at_long_wavelengths": 2.57, "electronic_permittivity": 6.62, "refractive_index_at_589_nm": 2.75, "refractive_index_at_589_nm_by_polarisation": {"across c": 2.89, "along c": 2.46}, "birefringence_at_long_wavelengths": 0.421, "birefringence_at_589_nm": 0.436, "abbe_number": null, "onset_of_direct_absorption_at_1_per_μm_eV": 1.98, "onset_above_band_gap_eV": 0.1, "onset_of_direct_absorption_at_10_per_μm_eV": 2.05, "direct_absorption_at_589_nm_per_μm": 8.1, "efficiency_of_an_ideal_solar_cell_0.5_μm_thick_by_direct_absorption_percent": 22.0}, "structure": {"cell": {"a": 7.691, "c": 14.122}, "sites": [["Rb", "4a", 0, 0, 0.25], ["Li", "4b", 0, 0.5, 0.25], ["U", "8h", 0.1644, 0.6644, 0], ["S", "4c", 0, 0, 0], ["S", "16l", 0.1429, 0.6429, 0.3794]], "relaxed_in": "r²SCAN", "starting_structure": "a calculated one from the Alexandria database"}, "ground_state": {"method": "r²SCAN", "program": "dft", "energy_above_hull_meV_per_atom": 8, "magnetic_order": "antiferromagnetic"}, "notes_on_the_results": {"notes": ["Every transition is moved up by 1.18 eV, which makes the least direct gap 1.88 eV, as in HSE06. That is also its band gap.", "The transition across r²SCAN's least direct gap is forbidden or nearly so: its Kane energy 2|p|²/m is under 0.01 eV. The first transition at that point whose mean Kane energy is 1 eV or more lies 2.83 eV higher.", "Some polarisation reaches 1 per μm at 1.97 eV, and at 2.16 eV all of them do, a spread of 0.19 eV. By axis, it is first reached at 1.98 eV across c and 2.16 eV along c.", "Up to 9 eV, the mean ε₂, smoothed by 0.1 eV, has peaks of 4.6 at 3.1 eV, 5.0 at 4.2 eV, 6.5 at 7.3 eV and 8.5 at 8.6 eV.", "Light of 589 nm lies above the direct gap, so the index there is the real part of a complex one, which we haven't tested and which can change fast with the wavelength. The mean index rises by 0.0265 from 656 to 486 nm, for an Abbe number of 65.7, which doesn't count, since the crystal absorbs at or near those wavelengths.", "Sunlight (AM1.5G) offers 17.6 mA/cm² above the band gap of 1.88 eV, of which a film 500 nm thick on a mirror, with no reflection at its front, absorbs 15.2. With only the radiative loss of a perfect absorber with that gap, a film's efficiency would be 22.0%. That is as uncertain as the absorption near the edge.", "The shift exceeds the gap that it corrects, so the strength of the absorption near the edge is uncertain. Where that absorption is strong, the index is uncertain too, even at long wavelengths. In a magnet one shift for all transitions is crude, and those within an ion's own shell, which colour many such crystals, are missing. With uranium, spin–orbit coupling could lower the edge by anything from almost nothing to about 1.2 eV, and no value from this spectrum is corrected for that. If p, d or f levels of uranium form a band edge, spin–orbit coupling mixes them, which can brighten a weak or forbidden transition, though not one that parity forbids, and can shrink the spread between polarisations. r²SCAN misplaces the f levels of uranium, so the transitions from or to them are unreliable.", "The remaining notes are on the crystal's structure and ground state.", "The ground state's band edges weren't searched for again with spin–orbit coupling, so its gap with that may be too wide."]}, "run_times": {"this_property": ["HSE06 single point with band energies, 2 runs (36 atoms, 8 k-points, bands at 3 k-points, spin-polarised): 8.4 to 15 min each on 32 vCPUs.", "PBEsol+U single point, 2 runs (36 atoms, 3 k-points, spin-polarised): 56 to 94 s each on 4 vCPUs (Intel Xeon).", "PBEsol+U search for the lowest filling of the orbitals (36 atoms, 3 k-points, spin-polarised, light settings): 15 min on 4 vCPUs (Intel Xeon).", "r²SCAN single point with independent-particle optics, 2 runs (36 atoms, 63 k-points, spin-polarised): 1.9 min (1 k-point for the optics, 148 empty bands) and 2.3 h (250 empty bands, k·p interpolation between the k-points) on 16 vCPUs.", "Together these used 51 vCPU-hours."]}}